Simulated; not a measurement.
{"formula": "K4Np3ZrS8", "space_group": "R-3m", "property": "magnetic ground state among collinear orders", "method": {"name": "r²SCAN+rVV10", "program": "dft", "known_error": "On compounds of Ce, Yb and the actinides in our tests, it told rightly whether a magnet has a net moment or is an antiferromagnet in 29 of 41, and gave moments to 30 of 43 that have no magnetic order."}, "notes": ["The moments are spins alone, and a site's is that within a sphere whose radius is about 0.4 of its atom's shortest bond.", "A label such as S1 counts that element's sites, in the structure's order.", "The values with spin–orbit coupling rest on a further run, with no atom moved and the spins started along c. All the others leave it out. A small change in an actinide's spin doesn't show that the coupling matters little.", "A partly filled 5f shell has several states in r²SCAN, and a calculation can end in one that is up to 0.1 eV per atom above the lowest, with another gap and another ranking of the magnetic orders. In our tests, r²SCAN's volumes for metals with moments on uranium, plutonium or americium ran from 6% too small to 15% too large.", "The moments on neptunium are the spins alone, without the orbital moment, which opposes the spin and is usually as large or larger. The real moments on neptunium, and their order, may be quite different, and in many such metals they vanish.", "DFT can miss strong correlation in the 5f bands of neptunium, so the real states at the Fermi level may be quite different.", "r²SCAN+rVV10 can give a metal moments that are too large, or that the real one lacks, and can choose the wrong order."], "caution": "Some of these results are doubtful; see the notes after them.", "values": {"magnetic_order": "antiferromagnetic", "kind_of_order_is_decided_in_this_method": false, "net_moment_μB_per_formula_unit": 0.0, "site_moments_μB": {"Np": [3.64, -3.64], "Zr": [0.37, -0.37], "S1": [0.04, -0.04]}, "with_spin_orbit": {"sizes_of_spin_moments_μB": {"Np": 3.5, "Zr": 0.38}}, "without_it_on_the_same_k_points": {"sizes_of_spin_moments_μB": {"Np": 3.64, "Zr": 0.37}}, "list_of_orders": [{"order": "the ground state's order (spins opposed in none of the Np–Np pairs at 4.04 Å and all at 7.64 Å)", "energy_meV_per_magnetic_atom": -2.2}, {"order": "parallel spins", "energy_meV_per_magnetic_atom": 0}, {"order": "spins opposed in 1/3 of the Np–Np pairs at 4.04 Å and 1/3 at 7.64 Å (0.2 μB on Zr)", "energy_meV_per_magnetic_atom": 15.1}, {"order": "spins opposed in 2/3 of the Np–Np pairs at 4.04 Å and 1/3 at 7.64 Å", "energy_meV_per_magnetic_atom": 35}]}, "structure": {"cell": {"a": 8.081, "c": 21.815}, "sites": [["K", "3a", 0, 0, 0], ["K", "9e", 0.5, 0, 0], ["Np", "9d", 0.5, 0, 0.5], ["Zr", "3b", 0, 0, 0.5], ["S", "6c", 0, 0, 0.2372], ["S", "18h", 0.1579, 0.8421, 0.5681]], "relaxed_in": "r²SCAN+rVV10", "starting_structure": "a calculated one from the Alexandria database"}, "ground_state": {"method": "r²SCAN+rVV10", "program": "dft", "energy_above_hull_meV_per_atom": 18}, "notes_on_the_results": {"notes": ["By their coarse meshes of k-points, the list's energies can be several meV off.", "The magnetic order is undecided, since the lowest states are too close to rank with confidence. One of them has a net moment of 13.0 μB per formula unit, and the values are for another. Spins are parallel out to 7.00 Å, and opposed in all of the Np–Np pairs at 7.64 Å and in all of the Np–Zr pairs at 7.64 Å. The spins form alternating (001) layers, 7.3 Å apart.", "This is the lowest state found from nine collinear starts. The list's distances and energies, per Np or Zr atom, are from rougher runs with fewer k-points, on the structure relaxed from parallel spins. With the full k-points, and relaxed only where that promised a gain, this state lies 2.3 meV per Np or Zr atom below parallel spins. Relaxing this order promised next to no gain, so its structure is the one to which the parallel start relaxed. The list leaves out further states, from +36 up.", "The Zr ions lie on a symmetry axis and, by a rough count from the net moment, may have their d level partly filled, and no run started from a Jahn–Teller distortion that alternates from ion to ion. So r²SCAN+rVV10 could have missed a gap that needs such a distortion, or an order of the orbitals or charges.", "Spin–orbit coupling takes the ground state's density of states at the Fermi level from 0.16 to 0.36 per eV per atom."]}}